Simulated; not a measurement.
{"formula": "BaPt2Al", "space_group": "R-3m", "property": "plasma frequency and Fermi velocity", "method": {"name": "r²SCAN", "program": "The DFT code and BoltzTraP2 26.3.1", "known_error": "In our tests on 28 metals, its plasma frequencies missed the measured ones by 13% in the median and were mostly too high, most of all in the magnets Fe and FeSn, at 1.7 and 2.6 times the measured."}, "notes": ["BoltzTraP2 interpolated the bands from 264 irreducible k-points. The sums over the Fermi surface are at 300 K, without spin–orbit coupling. The plasma frequency is Drude's, unscreened. All electrons are taken to have one mean free path λ, which isn't calculated. Correlations that make electrons heavier are left out."], "structure": {"cell": {"a": 4.344, "c": 17.267}, "sites": [["Ba", "3a", 0, 0, 0], ["Pt", "6c", 0, 0, 0.2002], ["Al", "3b", 0, 0, 0.5]], "relaxed_in": "r²SCAN", "starting_structure": "a calculated one from the Alexandria database"}, "values": {"plasma_frequency_eV": 4.39, "rms_fermi_velocity_1e5_m_per_s": 6.94, "resistivity_times_mean_free_path_1e-16_ohm_m2": 19.6, "lowest_plasma_frequency_eV": 2.82, "highest_plasma_frequency_eV": 4.99, "resistivity_times_mean_free_path_along_best_axis_1e-16_ohm_m2": 16.4, "resistivity_times_mean_free_path_along_worst_axis_1e-16_ohm_m2": 32.1}, "ground_state": {"method": "r²SCAN", "program": "dft", "energy_above_hull_meV_per_atom": 38, "magnetic_order": "none"}, "notes_on_the_results": {"notes": ["The plasma frequency is 4.99 eV in the ab plane and 2.82 along c, with a root mean square of 4.39. On their own k-mesh, these sums have 0.36 states per eV and atom at the Fermi level.", "The resistivity times λ is 16.4 × 10⁻¹⁶ Ω m² in the ab plane and 32.1 along c, with a harmonic mean of 19.6.", "The remaining notes are on the crystal's structure and ground state.", "Another structure of this formula, one from Alexandria in space group Pmmn, lies 21 meV per atom below the crystal."]}, "run_times": {"this_property": ["r²SCAN single point with band energies, 3 runs (4 atoms, 500 k-points): from 10 s (bands at 98 k-points) to 11 s (bands at 320 k-points) on 4 vCPUs, summing to 31 s.", "BoltzTraP2, band interpolation and Boltzmann transport, 2 runs (4 atoms, 2 bands): 6 s (98 irreducible k-points) and 7 s (264 irreducible k-points) on 4 vCPUs (Intel Xeon).", "Together these used 2.9 vCPU-minutes."]}}